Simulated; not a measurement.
{"what": "Modifying a surface, as before an etch: Se replaced by O, on a monolayer of MoSe₂", "coverage": "12 exchanges in the cell, which is 7.9 per nm², or 3/4 for each (1×1) cell of the unreconstructed face", "series": "The coverage changes, through 1, 4, 8 and 12 in the cell.", "method": "Plane-wave PAW DFT in our DFT code, with a smooth cutoff centred on 570 eV, a Γ-centred 3×3 mesh, a dipole correction, and Gaussian smearing of 0.02 eV, extrapolated to zero. Slabs and gases were relaxed in r²SCAN+rVV10. RPBE, rev-vdW-DF2 and HSE06 are single points on the r²SCAN+rVV10 structures and lattice, and of those only rev-vdW-DF2 has dispersion. The cell keeps the untreated lattice, so a modified layer can be strained. Energies have no zero-point, thermal or spin–orbit terms, and none is a barrier. Each slab's energy had a search for lower electronic states, spin-polarised ones included (a lighter one in HSE06). Each gas is the lowest of a few shapes, in each functional's own lowest spin, which needn't be the measured ground state.", "starting_surface": "Mo₁₆Se₃₂, over 151.4 Å². The sheet has the bulk crystal's lattice, and its lowest plane of atoms is held.", "search": "Basin hopping with short anneals, on the learned potential PET-MAD-S (1.6), which has no spin, tried 16,157 structures, with the added atoms on the surface, in its bonds and beneath it. From the lowest, 200 more were tried on another learned potential. The lowest structures on like materials were also tried here, first on a learned potential. The surface's own atoms could move, but none was added or lost beyond the exchange, which fixes only the net composition. A structure didn't count if a molecule had come off, if two like added atoms had bonded, if one lay among the held atoms, or if it stood over 6 Å above the starting top. DFT calculated 20 of them and relaxed 20, with PET-MAD-S choosing the optimiser's steps. The lowest in this cell needn't be the real surface's form, nor one that it can reach.", "known_errors": "This surface's values haven't been checked against measurements. On elemental metals, r²SCAN+rVV10 overbound 14 measured adatoms by a mean 12% of their bonds (0.41 eV), and RPBE erred by 5%. Against nine measured enthalpies of reactions among main-group gases, the bare electronic energies were off by a mean 2% (0.16 eV) in r²SCAN+rVV10, 8% in RPBE, 5% in rev-vdW-DF2 and 2% in HSE06. Against four of tungsten's fluorides, which also lack spin–orbit coupling, r²SCAN+rVV10 overbound by a mean 7% (0.9 eV). Removal energies haven't been checked against measurements, and aren't etch rates. They can jump by several eV between coverages, with how well the hole heals. Of about 1,600 whose remaining atoms another calculation also reached, a fifth were over 10% lower with the rest in its lowest known form. RPBE's removal energies can be far below the others'. In one test each on Si, TiN and HfO₂, relaxing the slabs in RPBE at its own volume raised them by 1, 5 and 19% (up to 0.65 eV), which closed under a fifth of that difference. A second search, twice as hard and from another seed, ended over 0.05 eV a cell above or below the first in 3 of 78 plain overlayers, and in 33 of 76 rebuilt layers. Those 33 differed by a median 3% of the mean reaction energy (0.04 eV), and four by over 10%. On the same structures and one k-point, VASP differed from our DFT code by a mean 0.7% in both 173 reaction energies (0.01 eV) and 100 removal energies (0.03 eV).", "lowest_structure_in_r²SCAN+rVV10": "The added atoms lie on the surface, and break none of its back bonds.", "reaction_energies_eV (negative is downhill)": [{"reaction": "Se(surface) + H₂O(g) → O(surface) + H₂Se(g)", "mean_from_the_starting_surface": {"r²SCAN+rVV10": 1.92, "RPBE": 1.59, "rev-vdW-DF2": 1.8, "HSE06": 2.21}, "methods_on_its_sign": "they agree", "mean_from_8_to_12_in_the_cell": {"r²SCAN+rVV10": 2.24, "RPBE": 1.88, "rev-vdW-DF2": 2.09, "HSE06": 2.5}}, {"reaction": "Se(surface) + 1/2 O₂(g) → O(surface) + 1/2 Se₂(g)", "mean_from_the_starting_surface": {"r²SCAN+rVV10": -0.14, "RPBE": -0.44, "rev-vdW-DF2": -0.26, "HSE06": 0.12}, "methods_on_its_sign": "they disagree, though the two with dispersion agree"}], "taking_off_an_atom": {"about": "The energy to take one atom of the surface into the gas, alone or with ligands from within 5 Å. PET-MAD-S ranked up to 12 unlike atoms that have enough within that reach, mostly with only their own and the nearest others, and DFT relaxed what the easiest of those left behind. That had no further search, so each value is an upper bound on its reaction's energy in this cell. A lone atom was taken from a modified site. Bonds and moves are net changes, since a like atom can drop into the hole. Only these products were tried.", "from_this_surface": [{"leaves_as": "MoO₃(g)", "its_unpaired_electrons_in_r²SCAN+rVV10": 0, "energy_eV": {"r²SCAN+rVV10": 8.93, "RPBE": 7.02, "rev-vdW-DF2": 8.92, "HSE06": 7.45}, "methods_on_the_sign": "they agree", "bonds_cut": {"Mo–O": 6, "Mo–Se": 3}, "its_ligands": "It had 3 of its 3 ligands already.", "atoms_tried": 3, "largest_move_of_the_rest_Å": 0.2, "doubts": ["Some of these results are doubtful; see the notes after them."], "notes_on_the_results": {"doubts": ["In r²SCAN+rVV10 the program warned of: unconfirmed state.", "In RPBE the program warned of: unconfirmed state.", "In rev-vdW-DF2 the program warned of: unconfirmed state."]}}, {"leaves_as": "SeO₂(g)", "its_unpaired_electrons_in_r²SCAN+rVV10": 0, "energy_eV": {"r²SCAN+rVV10": 10.29, "RPBE": 8.45, "rev-vdW-DF2": 9.83, "HSE06": 9.15}, "methods_on_the_sign": "they agree", "bonds_cut": {"Mo–Se": 3, "Mo–O": 6}, "its_ligands": "It had none of its 2 ligands, and took 2 from other atoms.", "atoms_tried": 1, "largest_move_of_the_rest_Å": 0.11}], "from_the_starting_surface": [{"leaves_as": "Se(g)", "its_unpaired_electrons_in_r²SCAN+rVV10": 2, "energy_eV": {"r²SCAN+rVV10": 5.69, "RPBE": 4.64, "rev-vdW-DF2": 5.6, "HSE06": 5.48}, "methods_on_the_sign": "they agree", "bonds_cut": {"Mo–Se": 3}, "atoms_tried": 1, "largest_move_of_the_rest_Å": 0.07}]}, "the_modified_layer": {"about": "All in r²SCAN+rVV10, as means over each group. For the surface's own atoms, two numbers are the values before and after the modification. Bonds are judged by distance. A back bond joins two of the starting surface's atoms, other than H and terminal groups, and counts as broken once it's 25% longer or another atom has gone into it. ICOHP (more negative for a stronger covalent bond, and not a bond energy) and the bond order ICOBI come from our DFT code's own, still provisional projection, and compare only between bonds of the same elements. Bader's charges are left out where their basins are in doubt. Löwdin's depend on the projection, and show only trends.", "added_atoms": [{"atoms": "12 O, bonded to 3 Mo", "height_over_those_Å": 1.05, "Bader_charge_e": -1.07, "Löwdin_charge_e": -0.66, "O–Mo": {"length_Å": 2.147, "range_Å": [2.09, 2.27], "ICOHP_eV": -3.37, "ICOBI": 0.54}}], "lowest_and_highest_added_atom_over_the_starting_top_Å": [-0.59, -0.59], "mean_distance_to_the_nearest_like_added_atom_Å": {"O": 3.14}, "the_surface's_atoms": [{"atoms": "12 Mo, bonded to 2 O of the added atoms", "rise_Å": 0.03, "Bader_charge_e": [1.08, 1.42], "change_of_Löwdin_charge_e": 0.37, "back_bonds_an_atom": {"before": 6.0, "kept": 4.0, "lost_in_the_exchange": 2.0}, "kept_back_bonds": {"to": "Se", "length_Å": [2.527, 2.561], "ICOHP_eV": [-3.12, -3.03], "ICOBI": [0.65, 0.672]}}, {"atoms": "4 Mo, bonded to 3 O of the added atoms", "rise_Å": 0.01, "Bader_charge_e": [1.08, 1.55], "change_of_Löwdin_charge_e": 0.51, "back_bonds_an_atom": {"before": 6.0, "kept": 3.0, "lost_in_the_exchange": 3.0}, "kept_back_bonds": {"to": "Se", "length_Å": [2.527, 2.534], "ICOHP_eV": [-3.12, -3.15], "ICOBI": [0.65, 0.712]}}], "broken_back_bonds_in_the_cell": 0}, "levels_eV": {"about": "The edges are the highest filled and lowest empty levels on the mesh, from the vacuum over the top face.", "edges": {"r²SCAN+rVV10": {"before": {"whole_slab": [-5.58, -4.02]}, "after": {"whole_slab": [-5.83, -5.58]}}, "HSE06": {"before": {"whole_slab": [-5.73, -3.82]}, "after": {"whole_slab": [-6.18, -5.55]}}}, "rise_of_the_vacuum_level_over_the_held_atoms'_potential": {"r²SCAN+rVV10": 1.25, "RPBE": 1.21, "rev-vdW-DF2": 1.22, "HSE06": 1.36}}, "other_structures": {"others_that_r²SCAN+rVV10_relaxed_to_within_0.01_to_0.2_eV_a_cell": 13}, "structure": {"about": "Relaxed in r²SCAN+rVV10, in Cartesian Å, and without its 0 deepest atoms.", "cell": [[13.222, 0.0, 0.0], [-6.611, 11.45, 0.0], [0.0, 0.0, 23.0]], "added": ["O 6.61 3.89 4.73", "O 0.00 9.62 4.73", "O 6.61 9.62 4.73", "O 0.00 3.89 4.73", "O 8.17 6.65 4.73", "O 5.05 6.65 4.73", "O 8.17 0.92 4.73", "O -1.56 6.65 4.73", "O 5.05 0.92 4.73", "O 1.56 6.65 4.73", "O 11.66 0.92 4.73", "O 1.56 0.92 4.73"], "others": ["Se 9.92 3.82 5.34", "Se 3.31 9.54 5.34", "Se -3.31 9.54 5.34", "Se 3.30 3.82 5.34", "Mo 8.17 4.83 3.69", "Mo 5.05 4.83 3.69", "Mo 1.56 10.55 3.69", "Mo -1.56 4.83 3.69", "Mo -1.56 10.55 3.69", "Mo 5.05 10.55 3.69", "Mo 1.56 4.83 3.69", "Mo -5.05 10.55 3.69", "Mo -3.30 7.55 3.68", "Mo 9.92 1.82 3.68", "Mo 3.31 7.55 3.68", "Mo 3.30 1.82 3.67", "Mo 6.61 7.61 3.67", "Mo 6.61 1.88 3.67", "Mo 0.00 7.61 3.67", "Mo 0.00 1.88 3.67", "Se 8.26 0.96 2.00", "Se 8.26 6.68 2.00", "Se 6.61 3.82 2.00", "Se 4.96 6.68 2.00", "Se -3.30 9.54 2.00", "Se 9.92 3.82 2.00", "Se -1.65 6.68 2.00", "Se 3.31 3.82 2.00", "Se 6.61 9.54 2.00", "Se 4.96 0.96 2.00", "Se 3.30 9.54 2.00", "Se 0.00 9.54 2.00", "Se 11.57 0.95 2.00", "Se 1.65 6.68 2.00", "Se 0.00 3.82 2.00", "Se 1.65 0.95 2.00"]}, "run_times": ["r²SCAN+rVV10 relaxation of the starting surface in our DFT code, with other functionals' single points (48 atoms): 2,055 s on 16 vCPUs (AMD EPYC 9755).", "r²SCAN+rVV10 relaxations of a gas in our DFT code, with other functionals' single points, 7 runs (1 to 4 atoms): 140 to 1,272 s each on 8 vCPUs (AMD EPYC, AMD EPYC 9755).", "r²SCAN+rVV10 relaxations of the surfaces that products leave behind, in our DFT code, with other functionals' single points, 2 runs (45 to 47 atoms): 3,136 to 24,152 s each on 16 vCPUs (AMD EPYC 9755, Intel Xeon Platinum 8488C).", "HSE06 single points in our DFT code, from r²SCAN+rVV10's states, 2 runs (47 to 48 atoms): 86 to 308 s each on one H100.", "basin hopping on the learned potential PET-MAD-S (1.6), 2 runs (48 atoms): 3,767 to 3,808 s each on 16 vCPUs (AMD EPYC 9755).", "random changes to structures, with no calculation: 3 s on 4 vCPUs (AMD EPYC 9755).", "relaxations with a learned potential, and not DFT, 2 runs (48 atoms): 1 to 4 s each on one shared H100.", "r²SCAN+rVV10 relaxations of a coverage's candidates in our DFT code, with other functionals' single points (48 atoms): 16,740 s on 16 vCPUs (AMD EPYC 9755)."]}